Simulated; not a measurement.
{"formula": "Ca2AlTiSi2O9F", "space_group": "P1", "property": "lattice thermal conductivity", "of": {"temperature_K": 300}, "method": {"name": "the phonons' Boltzmann equation with three-phonon, four-phonon and isotope scattering, and wave-like tunnelling between branches, on forces from r²SCAN", "program": "The DFT code, phono3py 4.13 and FourPhonon 1.3, with our own scripts for the force constants", "known_error": "In our test of r²SCAN near 300 K on 44 crystals that are bonded in three dimensions, it lay typically 13% above single crystals' measured values and 50% above polycrystals', and one in ten was off by a factor of 2."}, "notes": ["The crystal is taken as perfectly ordered, and any mixing of its elements on one kind of site, as in a solid solution, would usually lower the conductivity, and greatly if their masses differ widely.", "The conductivity is a mean over directions, for the perfect lattice as it is at 0 K, whether or not that survives to this temperature.", "The force constants were fitted to the forces in 296 randomly displaced supercells, with Born charges found by perturbation theory with r²SCAN.", "The strongest bonds set the cubic forces' share, which says little of a loosely held atom.", "The carriers' medians are weighted by the heat that each mode carries, and that of the free path needn't be the product of the other two. These medians follow whichever modes still carry the heat, so more scattering can raise them.", "Branches are counted from the lowest at each wavevector.", "The phonons' mesh has 441 wavevectors, and a listed mode's share of the heat is that of all its equivalent wavevectors together. The modes nearest Γ also stand for the longer waves that the mesh misses, so their shares, and those of the lowest frequencies, depend on the mesh.", "Tunnelling between branches is in the conductivity, and is left out of the shares of the heat and of the medians.", "An element's sites are numbered in the order in which the structure lists them.", "Wavevectors q are in the reciprocal axes of the conventional cell.", "The remaining notes are on the crystal's structure and ground state.", "In a wide-gap oxide of Ti, V, Nb, Ta, Mo or W, the gap in r²SCAN is typically 0 to 15% below the measured edge of absorption, by our tests."], "caution": "The crystal's structure or ground state is in some doubt; see the notes after the results.", "values": {"conductivity_W_per_m_K": 3.8, "conductivity_by_axis_W_per_m_K": {"a": 4.1, "b": 4.0, "c": 2.9}, "principal_conductivities_W_per_m_K": [2.7, 4.2, 4.6], "isotopically_pure_conductivity_W_per_m_K": 3.9, "conductivity_in_100_nm_grains_W_per_m_K": 3.2, "conductivity_by_axis_within_one_100_nm_grain_W_per_m_K": {"a": 3.5, "b": 3.4, "c": 2.4}, "frequency_below_which_heat_is_carried_in_100_nm_grains_cm-1": {"50%": 134, "90%": 363}, "percent_of_heat_by_the_lowest_three_branches_in_100_nm_grains": 44, "lattice_thermal_diffusivity_mm2_per_s": 1.5, "isochoric_heat_capacity_MJ_per_m3_K": 2.54, "heat_carriers": {"median_free_path_nm": 8.0, "median_speed_km_per_s": 3.7, "median_lifetime_ps": 2.0, "percent_of_heat_capacity_that_carries_half_the_heat": 1.2}, "frequency_below_which_heat_is_carried_cm-1": {"50%": 110, "90%": 332}, "percent_of_heat_by_frequency_cm-1": {"0 to 50": 21, "50 to 100": 27, "100 to 150": 19, "150 to 200": 10, "200 to 250": 6, "250 to 300": 4, "300 to 350": 4, "350 to 400": 3, "400 to 450": 2, "over 450": 4}, "percent_of_heat_by_branch": {"1": 18, "2": 22, "3": 14, "4": 8, "5": 8, "6": 3, "7 to 48": 27}, "modes_that_carry_the_most_heat": [{"branch": 2, "at": "q = (0, 0, 1/7)", "equivalent_wavevectors": 2, "frequency_cm-1": 38, "speed_km_per_s": 5.6, "lifetime_ps": 24, "percent_of_heat": 3.9}, {"branch": 2, "at": "q = (1/9, 0, 0)", "equivalent_wavevectors": 2, "frequency_cm-1": 43, "speed_km_per_s": 5.5, "lifetime_ps": 20, "percent_of_heat": 3.1}, {"branch": 1, "at": "q = (0, 0, 1/7)", "equivalent_wavevectors": 2, "frequency_cm-1": 29, "speed_km_per_s": 4.2, "lifetime_ps": 34, "percent_of_heat": 3.1}, {"branch": 3, "at": "q = (0, 0, 1/7)", "equivalent_wavevectors": 2, "frequency_cm-1": 57, "speed_km_per_s": 7.0, "lifetime_ps": 11, "percent_of_heat": 2.8}, {"branch": 1, "at": "q = (1/9, 0, −1/7)", "equivalent_wavevectors": 2, "frequency_cm-1": 37, "speed_km_per_s": 4.5, "lifetime_ps": 20, "percent_of_heat": 2.2}, {"branch": 1, "at": "q = (1/9, 0, 0)", "equivalent_wavevectors": 2, "frequency_cm-1": 28, "speed_km_per_s": 3.7, "lifetime_ps": 29, "percent_of_heat": 2.1}, {"branch": 1, "at": "q = (0, 1/7, −1/7)", "equivalent_wavevectors": 2, "frequency_cm-1": 45, "speed_km_per_s": 4.5, "lifetime_ps": 14, "percent_of_heat": 1.8}, {"branch": 2, "at": "q = (0, 1/7, 0)", "equivalent_wavevectors": 2, "frequency_cm-1": 54, "speed_km_per_s": 5.3, "lifetime_ps": 9.4, "percent_of_heat": 1.7}], "heat_capacity_weighted_anharmonic_linewidth_percent_of_frequency": 2.6, "cubic_forces_at_classical_thermal_displacements_percent_of_harmonic": 13, "four_phonon_percent_of_heat_carrying_phonons_scattering": 13, "tunnelling_percent_of_conductivity": 17}, "structure": {"cell": {"a": 5.358, "b": 5.423, "c": 7.043, "alpha": 104.78, "beta": 104.12, "gamma": 105.8}, "sites": [["Ca", "1a", 0, 0, 0], ["Ca", "1a", 0.3387, 0.6746, 0.5297], ["Al", "1a", 0.6697, 0.3357, 0.7703], ["Ti", "1a", 0.6754, 0.3291, 0.2452], ["Si", "1a", 0.3473, 0.6474, 0.0104], ["Si", "1a", 0.9886, 0.0255, 0.5226], ["O", "1a", 0.0405, 0.5762, 0.8498], ["O", "1a", 0.2966, 0.0979, 0.6802], ["O", "1a", 0.3574, 0.4466, 0.1506], ["O", "1a", 0.4187, 0.9559, 0.1724], ["O", "1a", 0.5619, 0.6423, 0.8804], ["O", "1a", 0.7423, 0.2687, 0.0132], ["O", "1a", 0.772, 0.0322, 0.6495], ["O", "1a", 0.9148, 0.7136, 0.3686], ["O", "1a", 0.983, 0.2259, 0.3832], ["F", "1a", 0.5948, 0.4032, 0.5255]], "relaxed_in": "r²SCAN", "starting_structure": "a calculated one from the Materials Project"}, "ground_state": {"method": "r²SCAN", "program": "dft", "energy_above_hull_meV_per_atom": 0, "magnetic_order": "none"}, "notes_on_the_results": {"notes": ["The direction of the lowest principal value lies 19° from c.", "The conductivity would be 17% higher without four-phonon scattering, and unchanged in the relaxation-time approximation.", "Our own correction for the longest sound waves, which phono3py's mesh samples poorly, gives 12% of the conductivity.", "The grains' walls are taken to scatter every phonon. The conductivity in grains includes 0.66 W/(m K) of tunnelling, which was calculated again with the walls' scattering added to the modes' widths. The values by axis within one grain include tunnelling.", "Tunnelling isn't calculated again for the mean values without four-phonon scattering and with one isotope of each element, but is held at 0.65 W/(m K).", "By the fitted force constants, the lowest optical mode at Γ is 79 cm⁻¹, moving the atoms mostly along c, with 76% of its kinetic energy on Ca (47% on Ca2 and 29% on Ca1) and 20% on O; and the lowest mode of the waves that double the cell, at q = (0, 1/2, 1/2), is 70 cm⁻¹, with 66% of its kinetic energy on Ca (41% on Ca2 and 25% on Ca1) and 23% on O. A mode can be low because its atoms are heavy, so these shares needn't show which atom is held most loosely.", "A separate calculation of its harmonic spectrum, by frozen waves, found no imaginary mode at its own wavevectors.", "The remaining notes are on the crystal's structure and ground state.", "Learned potentials relaxed some other structures of this formula and put them higher, and DFT didn't calculate them, so one may still be lower."]}, "run_times": {"this_property": ["Drawing of randomly displaced supercells: 3 s on 4 vCPUs (AMD EPYC).", "r²SCAN single point, 204 runs: from 5 s (48 atoms, 12 k-points) to 20 s (80 atoms, 12 k-points) on 16 vCPUs, summing to 34 min.", "r²SCAN single point, 96 runs: from 11 s (48 atoms, 4 k-points) to 21 s (48 atoms, 2×2×2 k-mesh) on 4 vCPUs (AMD EPYC), summing to 25 min.", "r²SCAN DFPT permittivity and Born charges with their ground state (16 atoms, 60 k-points, further k-points of its own for the field's response): 26 s on 16 vCPUs (AMD EPYC).", "phono3py and FourPhonon, phonon Boltzmann transport with three-phonon scattering and randomly sampled four-phonon processes, after a fit of force constants to given forces (16 atoms, 441 three-phonon q-points): 32 min on 32 vCPUs (AMD EPYC).", "Together these used 28 vCPU-hours."]}}